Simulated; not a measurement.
{"formula": "Ba5Re3O15Br", "space_group": "P6_3cm", "property": "orbital make-up of the electronic states", "method": {"name": "r²SCAN, with Löwdin's projections of the states", "program": "our DFT code", "known_error": "In our tests on 61 crystals, our DFT code and VASP agreed within 0.05 eV on a centre and 1 point on a share nine times in ten, but another choice of orbitals often changes a share by 10 to 60% of itself, and typically moves a centre by 0.1 eV, or by 0.3 for an early metal's d and 0.7 for a metal's p."}, "notes": ["Our DFT code projects the states on free atoms' orbitals, made orthogonal by Löwdin's method, and our own script averages over energy, so counts and shares are approximate.", "A shell's centre is the mean energy of the middle 80% of its filled states, over all its element's atoms, and its marks are the means around their 10% and 90% points. Its count includes its share of the bonds, so a formally empty shell has one too.", "What a shell has below the lowest energy that is counted, as in the 2s bands of N, O and F, is left out, so its count can be short.", "Energies are from the valence-band top, and states are counted down to −12 eV, or −17 for Ba 5p. A shell may have gaps between its marks, so its centre is a mean and needn't be a level. Weight in a distant band can pull a mark far out, and the centre too.", "The shares of the highest filled and the lowest empty state are means over any states that are degenerate with them. Those within 0.3 eV can differ, since a flatter band nearby can outweigh that state.", "The rest of the states lies in shells that aren't named, such as most elements' outer s, or in no orbital, as between the atoms. Most metals' empty p shells aren't projected on, so their neighbours' counts and shares take in part of that weight.", "The empty d shell of Ba is projected on for the shares, and not for the counts.", "The d shell of Ba is wide enough to take in part of the neighbours' states, so its weight in the filled states can be too high.", "These states are calculated without spin–orbit coupling, which would split Ba 5p, Br 4p and Re 5d.", "The remaining notes are on the crystal's structure and ground state.", "The gap in r²SCAN is typically 20 to 30% too narrow, by our tests."], "values": {"filled_shells": {"Ba 5p": {"electrons_per_atom": 5.9, "centre_eV": -10.33, "lower_mark_eV": -10.6, "upper_mark_eV": -9.2}, "Re 5d": {"electrons_per_atom": 3.8, "centre_eV": -4.86, "lower_mark_eV": -5.2, "upper_mark_eV": -4.5}, "O 2p": {"electrons_per_atom": 4.9, "centre_eV": -2.34, "lower_mark_eV": -5.0, "upper_mark_eV": -0.5}, "Br 4p": {"electrons_per_atom": 5.8, "centre_eV": -0.99, "lower_mark_eV": -1.7, "upper_mark_eV": -0.5}}, "shares_within_0.3_eV_of_the_valence_band_top_percent": {"O 2p": 92, "Br 4p": 4, "Ba 5d": 3, "the rest": 2}, "shares_within_0.3_eV_of_the_conduction_band_bottom_percent": {"Re 5d": 55, "O 2p": 36, "Ba 5d": 5, "the rest": 4}, "shares_of_the_highest_filled_state_percent": {"O 2p": 96, "Ba 5d": 2, "the rest": 2}, "shares_of_the_lowest_empty_state_percent": {"Re 5d": 55, "O 2p": 35, "Ba 5d": 3, "the rest": 7}}, "structure": {"cell": {"a": 11.018, "c": 7.823}, "sites": [["Ba", "4b", "1/3", "2/3", 0], ["Ba", "6c", 0.2672, 0, 0.2403], ["Re", "6c", 0.3923, 0, 0.7947], ["O", "6c", 0.2994, 0, 0.6154], ["O", "12d", 0.1301, 0.5523, 0.2558], ["O", "12d", 0.1311, 0.3903, 0.9348], ["Br", "2a", 0, 0, 0.472]], "relaxed_in": "r²SCAN", "starting_structure": "a measured one from the Crystallography Open Database"}, "ground_state": {"method": "r²SCAN", "program": "our DFT code", "energy_above_hull_meV_per_atom": 0, "magnetic_order": "none"}, "notes_on_the_results": {"notes": ["The highest energy at which Ba 5p holds most of the states is −9.74 eV, and the next band begins 4.45 eV above that."]}, "run_times": {"this_property": ["Our DFT code, r²SCAN single point with density of states, 2 runs (48 atoms, 36 k-points, 252-point k-mesh for the density of states): 2.7 to 3.1 min each on 16 vCPUs (AMD EPYC).", "Of these, the runs added for the analysis of the shells (methods run: r²SCAN) used 50 vCPU-minutes.", "Of these, the runs added for the analysis of the band edges (methods run: r²SCAN) used 43 vCPU-minutes.", "A calculation may also rest on runs that weren't added for it."]}}